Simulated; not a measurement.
{"formula": "Li4P2S6", "space_group": "P-3m1", "property": "effective masses", "method": {"name": "r²SCAN without spin–orbit coupling or phonons, as the bare bands' conductivity masses, averaged over each edge's carriers at 300 K", "program": "The DFT code and BoltzTraP2 26.3.1", "known_error": "In our tests against HSE06 with spin–orbit coupling, r²SCAN's mean masses were 8% off for the electrons of 12 semiconductors and 13% off for the holes of nine, which were mostly too light."}, "notes": ["A carrier's mass is the harmonic mean over directions.", "The distance to the next band is the least at one k-point, among the states within 0.1 eV of the edge.", "Coordinates of k are in the reciprocal axes of the conventional cell.", "The remaining notes are on the crystal's structure and ground state.", "The gap in r²SCAN is typically 20 to 30% too narrow, by our tests."], "caution": "The crystal's structure or ground state is in some doubt; see the notes after the results.", "values": {"electron_mass_mₑ": 0.73, "electron_masses_by_direction_mₑ": {"in the ab plane": 0.52, "along c": 3.5}, "electron_density_of_states_mass_mₑ": 1.5, "effective_density_of_conduction_states_at_300_K_per_cm3": 4.7e+19, "conduction_bottom_at": "near k = (0, 0, 0.29)", "distance_to_the_next_conduction_band_eV": 0.01, "hole_mass_mₑ": 0.81, "hole_masses_by_direction_mₑ": {"in the ab plane": 0.62, "along c": 2.0}, "hole_density_of_states_mass_mₑ": 1.3, "effective_density_of_valence_states_at_300_K_per_cm3": 3.6e+19, "valence_top_at": "Γ", "distance_to_the_next_valence_band_eV": 0.01}, "structure": {"cell": {"a": 10.541, "c": 6.608}, "sites": [["Li", "6g", 0.3331, 0, 0], ["Li", "6h", 0.3335, 0, 0.5], ["P", "2c", 0, 0, 0.3302], ["P", "2d", "1/3", "2/3", 0.1654], ["P", "2d", "1/3", "2/3", 0.8239], ["S", "6i", 0.1082, 0.8918, 0.7412], ["S", "6i", 0.2253, 0.7747, 0.2392], ["S", "6i", 0.4416, 0.5584, 0.7534]], "relaxed_in": "r²SCAN", "starting_structure": "a calculated one from the Materials Cloud three-dimensional crystals database, as copied in the data set Massive Atomic Diversity"}, "ground_state": {"method": "r²SCAN", "program": "dft", "energy_above_hull_meV_per_atom": 0, "magnetic_order": "none"}, "notes_on_the_results": {"notes": ["The remaining notes are on the crystal's structure and ground state.", "Learned potentials relaxed some other structures of this formula and put them higher, and DFT didn't calculate them, so one may still be lower."]}, "run_times": {"this_property": ["r²SCAN single point with band energies, 5 runs (36 atoms, 18 k-points): from 9 s (bands at 19 k-points) to 51 s (bands at 320 k-points) on 16 vCPUs (AMD EPYC), summing to 3.0 min.", "r²SCAN single point with band energies (36 atoms, 18 k-points, bands at 1 k-point): 11 s on 4 vCPUs (AMD EPYC).", "BoltzTraP2, band interpolation and Boltzmann transport (36 atoms, 10 bands, 243 irreducible k-points): 4 s on 4 vCPUs (Intel Xeon).", "Together these used 48 vCPU-minutes."]}}